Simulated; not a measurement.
{"material": "amorphous SiO₂/largely crystalline HfO₂ with an oxide layer of 50% In and 50% Na", "family": "dipole layers between amorphous silica and largely crystalline hafnia", "design": {"dopant": "Na", "codopant": "In", "share": 50}, "added_cations_1e14_per_cm2": {"In": 3.63, "Na": 3.63}, "method": "Learned potentials made this structure. NEP89 quenched the two films, and PET-MAD relaxed them, and then, with every mass set to 25 u, melted the middle of the stack at 5000 K, held it at 3200 K for 4.5 ps, cooled it to 1400 K in 9 ps and then to 100 K, and relaxed it. r²SCAN at 500 eV (PAW, Γ point, dipole correction) then relaxed it for up to 12 steps, towards 0.12 eV/Å. Atoms tagged 0 stayed where the potentials put them, and those tagged 2 moved as one body. The undoped stacks' and crystalline oxides' values were calculated beforehand in the DFT code, with the same PAW files. A threshold shift is the vacuum step of a blank, which is the same stack with a layer of HfO₂, less this stack's.", "check_against_measurements": "This method missed its check: for six elements, differences between mean shifts were 0.32 V off, where 0.25 was allowed and predicting no change gives 0.44. That supports a large change's direction, and not its size. The other quantities are unchecked. No measured shift was compared for In. No measured shift was compared for Na.", "limits": "There is no silicon channel, gate metal or fixed charge, and the layer was put at the interface by hand. The potentials have no explicit long-range electrostatics. PET-MAD's energies favour large dipoles more than r²SCAN's do, so it probably exaggerates differences between layers. The slab's free faces can set its gap. The melt's height is fixed by an assumed volume for each oxide, which the added thickness mostly repeats.", "note": "This is one small glass. Its step scatters from glass to glass by 0.6 to 1.2 V, depending on the layer, so only the mean of many is a prediction. A state's shares are as the DFT code divides it among the atoms, and another division would give other shares.", "zero_of_the_shifts": "The blank only adds HfO₂ to HfO₂, which should shift nothing, yet its vacuum step lies 0.26 ± 0.05 V from that of the stack with no layer, for an unknown cause. So the zero of these shifts is unsure by about that much, and those from the blank were mostly more negative than the measured ones.", "threshold_shift_of_all_cells_V": {"mean": -0.918, "standard_error": 0.085, "cells": 128, "mean_from_the_stack_with_no_layer": -0.653}, "r2SCAN": {"vacuum_step_hafnia_less_silica_eV": 0.076, "slab_gap_eV": 3.045, "highest_filled_state_shares": {"O": 0.93, "Si": 0.0, "Hf": 0.07, "Na": 0.0, "In": 0.0}, "lowest_empty_state_shares": {"O": 0.56, "Si": 0.06, "Hf": 0.04, "Na": 0.02, "In": 0.32}, "threshold_shift_V": -1.779, "largest_force_left_eV_per_angstrom": 0.075, "dopants": {"In": {"effective_coordination_number": 4.03, "oxygen_bond_angstrom": 2.072, "share_of_its_oxygens_on_Si": 0.57, "share_of_its_oxygens_on_Hf": 0.5}, "Na": {"effective_coordination_number": 3.73, "oxygen_bond_angstrom": 2.31, "share_of_its_oxygens_on_Si": 0.6, "share_of_its_oxygens_on_Hf": 0.6}}, "Si_O_Si_bridges": 39, "oxygens_on_one_Si": 18, "O_O_bonds": 0}, "structure_from_the_learned_potentials": {"cell_angstrom": [10.5, 10.5, 28.0], "elements": "O O O O O Si Si Si Si O Si Si O O O O O O O O Si Si O O Si Si O O O O Si O O Si Si O O Si O O Si Si Si Si O Si O O O O O O Si Si O O O Si O O O O O Si O O O O O Si O O Hf O Hf Hf Hf Hf O O O O O O O O O O O Hf O O O O O O O O O O O O O O Hf Hf Hf O O O O O Hf Hf Hf O O O O O Hf Hf Hf Hf Hf Hf O Hf O Hf Hf O O O O O Hf Hf O O Hf O O O O Na O O O Na O In Na O O In In O Na In", "tags": "0110100111100100111001010110001111000011111110111000011100000000001110012211112111212112212221211212122112122121212112121221222211221111212221121111111111111111", "positions_angstrom": [[1.5, 6.109, 8.39], [0.451, 1.444, 11.483], [9.955, 9.434, 11.609], [9.453, 1.032, 5.064], [9.869, 5.863, 15.616], [4.208, 8.184, 6.069], [9.647, 2.476, 5.858], [0.775, 6.668, 15.865], [0.72, 8.363, 11.209], [4.362, 10.118, 10.984], [6.56, 4.081, 9.091], [3.072, 6.487, 8.257], [7.533, 4.379, 7.76], [9.639, 4.829, 12.304], [8.498, 3.562, 5.445], [2.8, 2.696, 7.383], [2.149, 1.7, 9.601], [1.165, 3.996, 10.876], [4.116, 4.458, 11.122], [9.347, 2.106, 7.422], [7.524, 4.675, 6.174], [0.164, 5.3, 11.148], [7.769, 8.031, 7.502], [2.896, 2.179, 12.055], [6.704, 9.218, 7.532], [0.167, 6.897, 8.752], [3.752, 5.095, 13.943], [3.265, 4.152, 5.298], [8.193, 6.123, 5.789], [9.105, 8.671, 5.262], [1.667, 2.419, 10.98], [4.359, 2.5, 14.631], [9.354, 0.497, 9.529], [7.106, 1.934, 11.087], [9.963, 10.041, 5.575], [0.976, 9.902, 5.056], [5.645, 8.907, 6.347], [2.952, 1.328, 8.247], [6.555, 0.847, 10.044], [6.874, 1.593, 14.976], [5.077, 6.041, 13.539], [4.736, 5.861, 10.649], [9.674, 0.502, 11.121], [5.3, 1.277, 15.196], [9.895, 5.82, 9.751], [2.338, 2.895, 5.826], [8.403, 1.234, 11.808], [3.699, 6.688, 9.731], [6.163, 5.527, 9.872], [3.351, 7.867, 7.422], [0.69, 3.065, 5.694], [9.98, 10.101, 7.197], [4.397, 5.188, 5.937], [5.25, 10.458, 9.722], [5.871, 9.164, 8.926], [10.354, 1.189, 17.11], [5.934, 4.643, 5.734], [2.359, 10.478, 5.671], [3.961, 5.355, 7.505], [3.424, 9.337, 5.249], [2.252, 0.192, 7.303], [2.692, 1.472, 5.076], [4.458, 0.77, 8.511], [8.807, 7.499, 6.395], [10.143, 7.243, 7.259], [4.354, 6.725, 5.322], [0.56, 8.258, 9.582], [7.505, 3.32, 10.281], [5.37, 3.212, 8.645], [9.003, 0.622, 7.979], [7.481, 0.161, 7.549], [1.872, 9.062, 12.107], [3.841, 4.977, 22.516], [4.991, 3.226, 22.94], [0.17, 8.492, 18.681], [5.257, 5.07, 18.541], [2.995, 4.057, 15.652], [9.701, 1.611, 18.942], [10.241, 3.235, 22.944], [0.961, 10.393, 19.305], [6.99, 5.16, 17.45], [9.247, 3.567, 18.797], [2.549, 3.233, 22.891], [1.422, 3.376, 14.404], [5.312, 4.977, 21.126], [4.102, 2.507, 18.847], [7.63, 9.46, 16.402], [5.311, 8.479, 21.124], [10.238, 10.234, 22.939], [0.853, 1.641, 15.332], [7.796, 10.233, 22.89], [7.838, 8.482, 20.932], [5.312, 1.48, 21.122], [1.291, 7.259, 14.435], [2.546, 10.23, 22.887], [7.797, 1.539, 17.796], [0.634, 8.01, 16.803], [2.59, 1.485, 20.932], [5.485, 7.129, 14.607], [2.589, 8.484, 20.927], [4.891, 10.375, 14.384], [4.988, 10.229, 22.937], [4.986, 6.727, 22.939], [1.852, 5.531, 16.377], [8.466, 0.86, 15.988], [1.177, 10.235, 21.414], [2.498, 1.423, 18.615], [7.84, 4.981, 20.935], [10.237, 6.732, 22.94], [3.89, 6.537, 18.846], [7.795, 6.736, 22.89], [9.024, 9.857, 18.796], [6.43, 3.229, 21.415], [5.863, 1.536, 18.593], [1.18, 3.236, 21.416], [5.548, 8.317, 17.513], [6.527, 6.739, 19.366], [7.841, 1.485, 20.934], [6.189, 10.093, 19.323], [7.798, 3.233, 22.891], [7.507, 8.628, 18.418], [3.839, 8.478, 22.513], [9.089, 8.482, 22.518], [8.307, 5.254, 18.864], [6.426, 6.729, 21.415], [9.092, 4.982, 22.519], [2.545, 6.734, 22.883], [3.844, 1.479, 22.515], [1.048, 6.923, 19.388], [4.518, 3.396, 12.718], [6.428, 10.23, 21.414], [0.061, 8.484, 21.128], [8.981, 7.192, 18.485], [5.159, 1.029, 16.782], [9.455, 2.578, 15.093], [2.293, 2.292, 16.667], [9.093, 1.484, 22.519], [4.338, 8.45, 19.104], [0.062, 1.488, 21.128], [2.59, 4.979, 20.93], [1.175, 6.733, 21.411], [3.424, 10.068, 18.557], [0.747, 6.772, 11.652], [0.061, 4.983, 21.126], [6.412, 3.425, 19.329], [5.87, 1.914, 7.04], [5.966, 2.205, 12.184], [6.103, 4.77, 13.344], [4.992, 6.72, 12.029], [1.9, 5.033, 18.681], [2.061, 0.316, 14.287], [3.346, 0.065, 12.666], [6.721, 4.043, 15.547], [9.966, 0.023, 14.81], [4.5, 4.422, 16.855], [0.795, 9.152, 14.132], [5.788, 8.856, 15.562], [1.086, 2.73, 19.264], [7.585, 5.267, 11.676], [10.07, 4.361, 14.261]]}, "structure_after_r2SCAN": {"cell_angstrom": [10.5, 10.5, 28.0], "elements": "O O O O O Si Si Si Si O Si Si O O O O O O O O Si Si O O Si Si O O O O Si O O Si Si O O Si O O Si Si Si Si O Si O O O O O O Si Si O O O Si O O O O O Si O O O O O Si O O Hf O Hf Hf Hf Hf O O O O O O O O O O O Hf O O O O O O O O O O O O O O Hf Hf Hf O O O O O Hf Hf Hf O O O O O Hf Hf Hf Hf Hf Hf O Hf O Hf Hf O O O O O Hf Hf O O Hf O O O O Na O O O Na O In Na O O In In O Na In", "tags": "0110100111100100111001010110001111000011111110111000011100000000001110012211112111212112212221211212122112122121212112121221222211221111212221121111111111111111", "positions_angstrom": [[1.5, 6.109, 8.39], [0.415, 1.432, 11.471], [9.91, 9.416, 11.592], [9.453, 1.032, 5.064], [9.736, 5.93, 15.538], [4.208, 8.184, 6.069], [9.647, 2.476, 5.858], [0.657, 6.722, 15.725], [0.691, 8.358, 11.184], [4.347, 10.116, 10.965], [6.544, 4.073, 9.066], [3.072, 6.487, 8.257], [7.533, 4.379, 7.76], [9.547, 4.869, 12.221], [8.498, 3.562, 5.445], [2.8, 2.696, 7.383], [2.1, 1.683, 9.572], [1.098, 3.985, 10.828], [4.083, 4.464, 11.01], [9.347, 2.106, 7.422], [7.524, 4.675, 6.174], [0.109, 5.299, 11.093], [7.769, 8.031, 7.502], [2.85, 2.188, 11.997], [6.704, 9.218, 7.532], [0.165, 6.9, 8.743], [3.678, 5.13, 13.798], [3.265, 4.152, 5.298], [8.193, 6.123, 5.789], [9.105, 8.671, 5.262], [1.611, 2.417, 10.944], [4.238, 2.536, 14.513], [9.343, 0.494, 9.525], [7.08, 1.936, 11.06], [9.963, 10.041, 5.575], [0.976, 9.902, 5.056], [5.645, 8.907, 6.347], [2.952, 1.328, 8.247], [6.555, 0.834, 10.017], [6.753, 1.654, 14.834], [5.034, 6.045, 13.464], [4.728, 5.865, 10.587], [9.638, 0.488, 11.124], [5.189, 1.318, 15.057], [9.856, 5.82, 9.69], [2.338, 2.895, 5.826], [8.364, 1.23, 11.793], [3.694, 6.736, 9.715], [6.146, 5.535, 9.798], [3.351, 7.867, 7.422], [0.69, 3.065, 5.694], [9.98, 10.101, 7.197], [4.397, 5.188, 5.937], [5.245, 10.446, 9.715], [5.872, 9.152, 8.922], [10.228, 1.259, 16.936], [5.934, 4.643, 5.734], [2.359, 10.478, 5.671], [3.961, 5.355, 7.505], [3.424, 9.337, 5.249], [2.252, 0.192, 7.303], [2.692, 1.472, 5.076], [4.458, 0.77, 8.511], [8.807, 7.499, 6.395], [10.143, 7.243, 7.259], [4.354, 6.725, 5.322], [0.531, 8.272, 9.555], [7.478, 3.32, 10.255], [5.362, 3.209, 8.589], [9.003, 0.622, 7.979], [7.481, 0.161, 7.549], [1.844, 9.064, 12.051], [3.694, 5.078, 22.318], [4.844, 3.326, 22.742], [0.034, 8.597, 18.488], [5.166, 5.192, 18.334], [2.88, 4.121, 15.509], [9.558, 1.702, 18.77], [10.094, 3.336, 22.746], [0.793, 10.506, 19.122], [6.898, 5.27, 17.256], [9.115, 3.663, 18.599], [2.402, 3.334, 22.693], [1.307, 3.447, 14.238], [5.164, 5.078, 20.928], [3.963, 2.534, 18.648], [7.509, 9.525, 16.233], [5.163, 8.579, 20.926], [10.09, 10.335, 22.741], [0.727, 1.717, 15.175], [7.649, 10.334, 22.692], [7.691, 8.583, 20.734], [5.165, 1.581, 20.923], [1.147, 7.263, 14.267], [2.399, 10.331, 22.689], [7.668, 1.641, 17.619], [0.526, 8.122, 16.59], [2.443, 1.586, 20.734], [5.418, 7.145, 14.524], [2.441, 8.585, 20.729], [4.794, 10.422, 14.234], [4.841, 10.33, 22.739], [4.839, 6.828, 22.741], [1.744, 5.604, 16.24], [8.345, 0.913, 15.836], [1.029, 10.336, 21.216], [2.343, 1.492, 18.426], [7.692, 5.082, 20.737], [10.09, 6.832, 22.742], [3.765, 6.624, 18.666], [7.647, 6.836, 22.692], [8.871, 9.961, 18.602], [6.283, 3.33, 21.216], [5.743, 1.629, 18.421], [1.033, 3.336, 21.218], [5.419, 8.39, 17.361], [6.418, 6.83, 19.172], [7.694, 1.585, 20.735], [6.026, 10.188, 19.133], [7.651, 3.334, 22.693], [7.366, 8.71, 18.261], [3.692, 8.579, 22.315], [8.942, 8.583, 22.32], [8.205, 5.358, 18.675], [6.279, 6.83, 21.217], [8.945, 5.082, 22.321], [2.398, 6.835, 22.685], [3.697, 1.58, 22.317], [0.918, 7.03, 19.176], [4.466, 3.416, 12.625], [6.28, 10.331, 21.216], [-0.086, 8.585, 20.93], [8.869, 7.305, 18.292], [5.038, 1.046, 16.631], [9.323, 2.642, 14.947], [2.161, 2.387, 16.494], [8.946, 1.585, 22.321], [4.156, 8.541, 18.922], [-0.085, 1.589, 20.93], [2.443, 5.08, 20.732], [1.028, 6.834, 21.213], [3.203, 10.098, 18.3], [0.724, 6.756, 11.581], [-0.087, 5.084, 20.928], [6.26, 3.536, 19.13], [5.866, 1.878, 7.019], [5.908, 2.222, 12.111], [6.05, 4.765, 13.284], [5.028, 6.718, 11.949], [1.793, 5.128, 18.515], [1.96, 0.345, 14.225], [3.265, 0.074, 12.61], [6.699, 4.035, 15.43], [9.832, 0.097, 14.627], [4.394, 4.491, 16.68], [0.694, 9.19, 14.128], [5.677, 8.907, 15.42], [0.951, 2.824, 19.067], [7.52, 5.397, 11.631], [9.958, 4.435, 14.184]]}, "run_times": ["melt and quench of 2 cells with the learned potential PET-MAD, 64 runs (160 atoms): 1,886 to 6,805 s each on 4 vCPUs (AMD EPYC, Intel Xeon).", "r²SCAN relaxation, 128 runs (160 atoms): 115 to 591 s each on 16 vCPUs (AMD EPYC, Intel Xeon).", "HSE06 single point, 4 runs (160 atoms): 429 to 851 s each on 16 vCPUs (AMD EPYC, Intel Xeon)."]}